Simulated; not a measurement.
{"formula": "Mn2O3", "space_group": "P-1", "property": "refractive index and optical absorption", "method": {"name": "r²SCAN+U by independent particles, moved to HSE06's gap, without excitons, local fields, phonons or spin–orbit coupling", "program": "dft", "known_error": "We have no test on magnets, and in our tests on 54 other crystals with direct gaps over 1.2 eV, it missed the refractive index measured below the gap by 3% on average."}, "notes": ["The onsets share the error of HSE06's gap. In our tests on 44 magnetic insulators of 3d metals, HSE06 missed the measured gap, mostly an edge of absorption, by 0.7 eV on average, and was usually too wide.", "The remaining notes are on the crystal's structure and ground state.", "In our tests on oxides, the gap in r²SCAN with a U missed measured ones by 0.5 eV on average, and was about as often too wide as too narrow.", "r²SCAN+U can choose the wrong magnetic order, or give one to a crystal that really has none."], "caution": "Some of these results are doubtful; see the notes after them.", "values": {"refractive_index_at_long_wavelengths": 2.35, "electronic_permittivity": 5.53, "refractive_index_at_589_nm": 2.58, "refractive_index_at_589_nm_by_polarisation": {"at 44° from a": 2.5, "at 32° from c": 2.6, "at 46° from b": 2.65}, "birefringence_at_long_wavelengths": 0.106, "birefringence_at_589_nm": 0.15, "abbe_number": null, "onset_of_direct_absorption_at_1_per_μm_eV": 2.67, "onset_above_band_gap_eV": 0.16, "onset_of_direct_absorption_at_10_per_μm_eV": 2.77, "direct_absorption_at_589_nm_per_μm": 0, "efficiency_of_an_ideal_solar_cell_0.5_μm_thick_by_direct_absorption_percent": 8.8}, "measured": ["Measured on Mn2O3 (phase not stated): refractive index 2.33 (at 589 nm).", "Measured on Mn2O3 (Ia-3): refractive index 2.33 (at 589 nm, only one index listed).", "Measured on Mn2O3 (phase not stated): refractive index 2.35."], "structure": {"cell": {"a": 5.111, "b": 5.231, "c": 5.085, "alpha": 108.73, "beta": 83.49, "gamma": 117.84}, "sites": [["Mn", "1a", 0, 0, 0], ["Mn", "1g", 0, 0.5, 0.5], ["Mn", "2i", 0.3426, 0.1724, 0.5222], ["O", "2i", 0.0405, 0.2228, 0.7489], ["O", "2i", 0.2746, 0.3703, 0.2866], ["O", "2i", 0.3308, 0.8822, 0.6885]], "relaxed_in": "r²SCAN+U (U = 1.7 eV on Mn)", "starting_structure": "a calculated one from the Alexandria database"}, "ground_state": {"method": "r²SCAN+U", "program": "dft", "energy_above_hull_meV_per_atom": 63, "magnetic_order": "antiferromagnetic", "kind_of_order_is_decided_in_this_method": false}, "notes_on_the_results": {"notes": ["Every transition is moved up by 1.32 eV, which makes the least direct gap 2.64 eV, as in HSE06. The band gap in HSE06 is 2.51 eV, and without phonons nothing is absorbed between the two.", "The transition across r²SCAN+U's least direct gap is forbidden or nearly so: its Kane energy 2|p|²/m is under 0.01 eV. The first transition at that point whose mean Kane energy is 1 eV or more lies 0.59 eV higher.", "Some polarisation reaches 1 per μm at 2.65 eV, and at 2.76 eV all of them do, a spread of 0.11 eV. The first polarisation lies at 48° from c and the last at 28° from a, 87° apart.", "Up to 10 eV, the mean ε₂, smoothed by 0.1 eV, has peaks of 5.8 at 3.2 eV and 5.0 at 6.9 eV.", "The mean index rises by 0.3310 from 656 to 486 nm, for an Abbe number of 4.8, which doesn't count, since the crystal absorbs at or near those wavelengths.", "Sunlight (AM1.5G) offers 6.1 mA/cm² above the band gap of 2.51 eV, of which a film 500 nm thick on a mirror, with no reflection at its front, absorbs 4.4 by direct transitions. With only the radiative loss of a perfect absorber with that gap, a film's efficiency would be 8.8%. That is as uncertain as the absorption near the edge.", "The shift exceeds the gap that it corrects, so the strength of the absorption near the edge is uncertain. Where that absorption is strong, the index is uncertain too, even at long wavelengths. In a magnet one shift for all transitions is crude, and those within an ion's own shell, which colour many such crystals, are missing.", "The remaining notes are on the crystal's structure and ground state.", "The crystal's relaxation moved far from the starting structure.", "The crystal lies 63 meV per atom above another structure of this formula, a measured one (COD 9007520) in space group Pbca."]}, "run_times": {"this_property": ["HSE06 single point with band energies (20 atoms, 32 k-points, bands at 7 k-points, spin-polarised): 1.9 min on 16 vCPUs (Intel Xeon).", "r²SCAN+U single point with independent-particle optics (20 atoms, 168 k-points, 189 bands, k·p interpolation between the k-points, spin-polarised): 2.7 min on 16 vCPUs (Intel Xeon).", "r²SCAN+U single point with independent-particle optics (20 atoms, 168 k-points, 1 k-point for the optics, 66 empty bands, spin-polarised): 88 s on 16 vCPUs (Intel Xeon).", "Together these used 98 vCPU-minutes."]}}